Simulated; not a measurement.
{"formula": "SrPrCuTe3", "space_group": "Cmcm", "property": "effective masses", "method": {"name": "r²SCAN+rVV10 without spin–orbit coupling or phonons, as the bare bands' conductivity masses, averaged over each edge's carriers at 300 K", "program": "Our DFT code and BoltzTraP2 26.3.1", "known_error": "We have no test with 4f electrons in the core, and in our tests against HSE06 with spin–orbit coupling, r²SCAN's mean masses were 8% off for the electrons of 12 semiconductors and 13% off for the holes of nine, which were mostly too light."}, "notes": ["A carrier's mass is the harmonic mean over directions.", "The distance to the next band is the least at one k-point, among the states within 0.1 eV of the edge.", "Spin–orbit coupling on its heavy atoms can change the masses markedly.", "Real 4f levels, which are left out, can lie within the gap, and then take the place of a band edge.", "Coordinates of k are in the reciprocal axes of the conventional cell.", "The remaining notes are on the crystal's structure and ground state.", "Pr is calculated as trivalent, with its 4f electrons held in the core, so their moment and levels are left out. Its PAW file is pslibrary's, regenerated with an added f projector that was set by agreement with VASP.", "r²SCAN+rVV10 puts Cu's and Ag's filled d levels too high, so such a compound's gap is typically 0.6 to 1.1 eV too narrow, and can close.", "With spin–orbit coupling a gap in r²SCAN+rVV10 is usually too narrow, so it needn't be nearer the real one than the gap without.", "The ground state's values with spin–orbit coupling are our DFT code's without it, plus the changes that VASP finds in r²SCAN, since our DFT code can't add it with our PAW files that hold 4f electrons in the core."], "caution": "The crystal's structure or ground state is in some doubt; see the notes after the results.", "values": {"electron_mass_mₑ": 0.56, "electron_masses_by_direction_mₑ": {"along a": 0.29, "along c": 0.94, "along b": 1.1}, "electron_density_of_states_mass_mₑ": 0.69, "effective_density_of_conduction_states_at_300_K_per_cm3": 1.4e+19, "conduction_bottom_at": "zone-boundary point k = (0, 1, 0)", "distance_to_the_next_conduction_band_eV": 0.23, "hole_mass_mₑ": 0.59, "hole_masses_by_direction_mₑ": {"along c": 0.33, "along a": 0.79, "along b": 1.3}, "hole_density_of_states_mass_mₑ": 0.73, "effective_density_of_valence_states_at_300_K_per_cm3": 1.6e+19, "valence_top_at": "Γ", "distance_to_the_next_valence_band_eV": 0.0}, "structure": {"cell": {"a": 4.396, "b": 14.471, "c": 11.697}, "sites": [["Sr", "4c", 0, 0.2474, 0.25], ["Pr", "4a", 0, 0, 0], ["Cu", "4c", 0, 0.5296, 0.25], ["Te", "4c", 0, 0.9206, 0.25], ["Te", "8f", 0, 0.3552, 0.5744]], "relaxed_in": "r²SCAN+rVV10", "starting_structure": "a calculated one from the Open Quantum Materials Database"}, "ground_state": {"method": "r²SCAN+rVV10", "program": "our DFT code", "energy_above_hull_meV_per_atom": 26, "magnetic_order_without_4f_moments": "none"}, "notes_on_the_results": {"notes": ["The remaining notes are on the crystal's structure and ground state.", "The ground state's band edges weren't searched for again with spin–orbit coupling, so its gap with that may be too wide."]}, "run_times": {"this_property": ["Our DFT code, r²SCAN+rVV10 single point with band energies, 6 runs (12 atoms, 80 k-points): from 8 s (bands at 40 k-points) to 17 s (bands at 320 k-points) on 16 vCPUs (AMD EPYC), summing to 72 s.", "BoltzTraP2, band interpolation and Boltzmann transport (12 atoms, 6 bands, 390 irreducible k-points): 14 s on 4 vCPUs (AMD EPYC).", "Together these used 20 vCPU-minutes."]}}